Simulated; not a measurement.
{"title": "The resistivity that dilute Ru adds to Al", "method": "Plane-wave PAW DFT in our DFT code, at 570 eV with a Fermi–Dirac smearing of 0.1 eV. In a small cell of 64 sites, r²SCAN relaxed each defect from one or more shaken starts with no symmetry, and the lowest end was searched for lower electronic and magnetic states in each functional but LAK, which is run without spin, and only where r²SCAN finds no moment. A moment that gains under 0.01 eV is dropped. That form, and up to two within 0.2 eV of it, were then relaxed with their symmetry held in a large cell of 216 sites at the crystal's own lattice, which chose between them. The resistivity is that of a lone defect in the infinite metal, to all orders in the large cell's self-consistent potential (on 4×4×4 k-points), and is averaged over its equivalent sites and orientations. One at.% is one defect for each 100 of the crystal's atoms. PBEsol, RPBE and LAK take the same structure, scaled to their own volume of the crystal. It's the cold, dilute limit, with no phonons, clusters or Kondo effect, and with no spin–orbit coupling unless that is named.", "our tests": "In our r²SCAN tests on about ten symmetric defects in six good metals, a denser mesh or a smearing of 0.04 eV changed the resistivity by at most 2%, and a cell of half the size by at most 4% (or 5% for one very weak scatterer). On 28 impurities' places, about twice as many fresh starts of the same kinds found nothing lower by more than about 0.01 eV, but other kinds of start often did. The functionals' spread is no bound on the error. Where H, B, C, N, O, F, P, S, Cl or Ar stands for a host atom, it was also searched from farther off that site. That found a lower form or pair at about one site in five, as their records say. Other guests had that search only in a few roomy hosts. About 600 of the searched sites also had a wider search in VASP, which led to a still lower form or pair at about 4% of them, so some of the rest probably have one too.", "lab check": "This method passed its lab check on elemental metals. The main method differed from the measured residual resistivities of 67 solutes and vacancies, in 12 elemental metals, by 30% on average, where our limit for passing is 35%. The 6 vacancies were off by a factor of 1.6 on average (5 too high), and the 12 solutes in cobalt by a factor of 1.6 on average (11 too low). The worst was a magnetic solute, too low by a factor of 4.9 in r²SCAN, but within a quarter in three other functionals. The main method differed from 6 less certain values, among them Ru's only two, by a factor of 2.3 on average. We found no measurement for Rh, Ir or a compound.", "host": {"formula": "Al", "structure": "fcc", "space group": "Fm-3m (225)", "a, b and c in r²SCAN, Å": [3.995, 3.995, 3.995]}, "defects": [{"defect": "Ru on the Al site", "the added resistivity in the dilute limit, in µΩ·cm per at.%, as a mean over directions": {"r²SCAN": 5.93, "PBEsol": 5.62, "RPBE": 5.55, "LAK": 6.11}, "the methods' range, as % of their mean": 10, "that resistivity from the small cell, in r²SCAN": {"relaxed": 5.89, "with the host's atoms left on their sites": 5.95}, "the relaxed defect, in r²SCAN": {"nearest atoms' distances from it, Å (and those of their sites in the perfect crystal)": ["12 Al at 2.75 (2.83)"], "largest move of a host atom, Å": 0.07, "swelling of the crystal at a fixed number of sites, Å³, from the stress": -8.0}, "search": {"starts": 1}}], "series": ["The resistivity of Ru in place of an atom in conductors for wiring", "The resistivity of foreign atoms on the Al site of Al"], "structures, in r²SCAN": {"crystal": {"primitive vectors, Å": [[0.0, 1.9977, 1.9977], [1.9977, 0.0, 1.9977], [1.9977, 1.9977, 0.0]], "atoms, Å": ["Al 0 0 0"], "supercell, in primitive vectors": [[6, 0, 0], [0, 6, 0], [0, 0, 6]]}, "Ru on the Al site": {"place in the crystal, Å": [0.0, 0.0, 0.0], "nearest atoms, from there": ["Ru 0 0 0", "Al 1.947 1.947 0", "Al -1.947 -1.947 0", "Al 1.947 0 1.947", "Al 0 -1.947 1.947", "Al -1.947 0 -1.947", "Al 0 1.947 -1.947", "Al 0 1.947 1.947", "Al -1.947 0 1.947", "Al -1.947 1.947 0", "Al 0 -1.947 -1.947", "Al 1.947 0 -1.947", "Al 1.947 -1.947 0", "Al 0 0 4.026", "Al 0 4.026 0", "Al -4.026 0 0", "Al 4.026 0 0", "Al 0 -4.026 0", "Al 0 0 -4.026"]}}, "run_times": ["r²SCAN relaxation of the perfect crystal in our DFT code (1 atoms): 3 s on 8 vCPUs (AMD EPYC).", "r²SCAN relaxations from several starts, without symmetry, in our DFT code (64 atoms): 75 s on 16 vCPUs (AMD EPYC).", "r²SCAN search for lower electronic states in our DFT code (64 atoms): 42 s on 16 vCPUs (AMD EPYC).", "PBEsol stresses of the perfect crystal, for its volume, in our DFT code (1 atoms): 5 s on 8 vCPUs (AMD EPYC).", "PBEsol search for lower electronic states in our DFT code (64 atoms): 53 s on 16 vCPUs (AMD EPYC).", "RPBE stresses of the perfect crystal, for its volume, in our DFT code (1 atoms): 6 s on 8 vCPUs (AMD EPYC).", "RPBE search for lower electronic states in our DFT code (64 atoms): 38 s on 16 vCPUs (AMD EPYC).", "r²SCAN relaxation in our DFT code (216 atoms): 38 s on 16 vCPUs (AMD EPYC).", "r²SCAN residual resistivity in our DFT code, 3 runs (64 to 216 atoms): 18 to 245 s each on 16 vCPUs (AMD EPYC).", "PBEsol residual resistivity in our DFT code (216 atoms): 128 s on 16 vCPUs (AMD EPYC).", "RPBE residual resistivity in our DFT code (216 atoms): 213 s on 16 vCPUs (Intel Xeon).", "LAK stresses of the perfect crystal, for its volume, in our DFT code (1 atoms): 6 s on 8 vCPUs (AMD EPYC).", "LAK residual resistivity in our DFT code (216 atoms): 181 s on 16 vCPUs (AMD EPYC).", "r²SCAN single point on the perfect supercell in our DFT code, 2 runs (64 to 216 atoms): 6 to 13 s each on 16 vCPUs (AMD EPYC).", "PBEsol single point on the perfect supercell in our DFT code (216 atoms): 13 s on 16 vCPUs (AMD EPYC).", "RPBE single point on the perfect supercell in our DFT code (216 atoms): 14 s on 16 vCPUs (AMD EPYC).", "r²SCAN stresses of the perfect crystal, for its volume, in our DFT code (1 atoms): 4 s on 8 vCPUs (AMD EPYC)."]}